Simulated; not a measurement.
{"formula": "Sr2Pt4Sn3Si", "space_group": "P-4m2", "property": "electric field gradients and quadrupole couplings", "method": {"name": "r²SCAN", "program": "dft", "known_error": "These runs use's own PAW data, which differ from the ground state's."}, "notes": ["The gradients are for atoms at rest. Vzz is the tensor's principal value of largest size. A coupling is the size of eQVzz/h, for the isotope's tabulated quadrupole moment Q (Stone, IAEA, INDC(NDS)-0833, 2021). A site's number counts its element's sites in the structure's order.", "Spin–orbit coupling is left out, which can move the gradients at and beside Pt and Sn. In our tests it moved some heavy elements' by next to nothing, and Bi's in Bi₂Se₃ by over half."], "caution": "Some of these results are doubtful; see the notes after them.", "structure": {"cell": {"a": 4.585, "c": 10.513}, "sites": [["Sr", "2g", 0, 0.5, 0.2534], ["Pt", "1a", 0, 0, 0], ["Pt", "1b", 0.5, 0.5, 0], ["Pt", "2g", 0, 0.5, 0.6149], ["Sn", "1c", 0.5, 0.5, 0.5], ["Sn", "2g", 0, 0.5, 0.8702], ["Si", "1d", 0, 0, 0.5]], "relaxed_in": "r²SCAN", "starting_structure": "a calculated one from the Alexandria database"}, "values": {"sites": {"Sr": {"Vzz_1e21_V_per_m2": 0.54, "asymmetry": 0.07, "isotope": "87Sr", "quadrupole_coupling_size_MHz": 4.0, "highest_NQR_line_MHz": 0.666}, "Pt1": {"Vzz_1e21_V_per_m2": 5.04, "asymmetry": 0.0, "Vzz_axis": "along c"}, "Pt2": {"Vzz_1e21_V_per_m2": 5.16, "asymmetry": 0.0, "Vzz_axis": "along c"}, "Pt3": {"Vzz_1e21_V_per_m2": 2.12, "asymmetry": 0.81, "Vzz_axis": "at right angles to c"}, "Sn1": {"Vzz_1e21_V_per_m2": -10.7, "asymmetry": 0.0}, "Sn2": {"Vzz_1e21_V_per_m2": -1.27, "asymmetry": 0.38}, "Si": {"Vzz_1e21_V_per_m2": -2.35, "asymmetry": 0.0}}}, "ground_state": {"method": "r²SCAN", "program": "dft", "energy_above_hull_meV_per_atom": 71, "magnetic_order": "none"}, "notes_on_the_results": {"notes": ["At Pt3, a coarser mesh of k-points changes the gradient by 8%.", "By Löwdin's projections in the DFT code, Pt1's d orbitals hold 9.12 electrons, and dxy + dx²−y² − (dxz + dyz)/2 − dz² is −0.03, with z along the axis of Vzz; Pt2's d orbitals hold 9.12 electrons, and dxy + dx²−y² − (dxz + dyz)/2 − dz² is −0.03, with z along the axis of Vzz; Pt3's d orbitals hold 9.04 electrons, and dxy + dx²−y² − (dxz + dyz)/2 − dz² is +0.04, with z along the axis of Vzz. These counts move charge from anions to cations, so they compare only between sites with like neighbours, and to about 0.03 electron. A positive imbalance makes Vzz more positive, but uneven p orbitals, which aren't counted, often outweigh it.", "The gradient at Pt1, Pt2 and Pt3 is what is left of large parts that cancel.", "At Sr, Sn1, Sn2 and Si, a coarser mesh of k-points may change the gradient by up to a quarter, or by 0.04 × 10²¹ V/m² where it is small.", "We haven't compared a gradient at Pt1, Pt2 and Pt3 with measurement, so the known error doesn't cover it.", "Where the asymmetry is near 1, Vzz's sign and axis say little."]}, "run_times": {"this_property": ["r²SCAN single point with electric field gradients (10 atoms, 1,800 k-points): 4.6 min on 4 vCPUs (Intel Xeon).", "r²SCAN single point with electric field gradients on a coarser k-mesh as a check (10 atoms, 800 k-points): 60 s on 4 vCPUs (Intel Xeon).", "r²SCAN single point (10 atoms, 384 k-points): 36 s on 4 vCPUs (AMD EPYC).", "Together these used 25 vCPU-minutes."]}}